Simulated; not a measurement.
{"formula": "Ba2PuO5", "space_group": "C2/c", "property": "Bader charges", "method": {"name": "r²SCAN+U (U = 1 eV on Pu), with Bader's analysis of the density", "program": "our DFT code", "known_error": "In our tests on over 100 crystals, our DFT code's and VASP's mean charges of an element differed by 0.01 e in the median, and by about 0.3 e at most, in perchlorates, where our DFT code's match a calculation with all the electrons."}, "notes": ["Sites are numbered by element in the order of the structure's list, and are given only where an element's atoms differ by 0.05 e or more.", "A Bader charge is not an oxidation state: in a salt it's usually smaller, and in an alloy it also counts how the atoms share the space.", "Our own script averages the atoms' charges, and gives any maximum of the density on a bond between two like atoms of a non-metal or metalloid to those atoms.", "The values leave out spin–orbit coupling.", "The remaining notes are on the crystal's structure and ground state.", "With spin–orbit coupling a gap in r²SCAN+U is usually too narrow, so it needn't be nearer the real one than the gap without.", "r²SCAN+U can choose the wrong magnetic order, or give one to a crystal that really has none."], "caution": "The crystal's structure or ground state is in some doubt; see the notes after the results.", "values": {"mean_charges_e": {"Ba": 1.59, "Pu": 2.66, "O": -1.17}, "charges_of_unlike_sites_e": {"O1": -1.22, "O2": -1.11, "O3": -1.2}, "mean_basin_volumes_Å3": {"Ba": 24.9, "Pu": 14.3, "O": 15.9}}, "structure": {"cell": {"a": 12.141, "b": 5.948, "c": 8.453, "beta": 109.58}, "sites": [["Ba", "8f", 0.1656, 0.4618, 0.3306], ["Pu", "4a", 0, 0, 0], ["O", "4e", 0, 0.118, 0.25], ["O", "8f", 0.128, 0.2153, 0.0316], ["O", "8f", 0.1295, 0.2369, 0.5937]], "relaxed_in": "r²SCAN+U (U = 1 eV on Pu)", "starting_structure": "a calculated one from the Alexandria database"}, "ground_state": {"method": "r²SCAN+U", "program": "our DFT code", "energy_above_hull_meV_per_atom": 0, "magnetic_order": "antiferromagnetic", "kind_of_order_is_decided_in_this_method": false}, "notes_on_the_results": {"notes": ["The remaining notes are on the crystal's structure and ground state.", "The ground state's moments on plutonium are the spins alone, without the orbital moments that spin–orbit coupling brings. The real moments on plutonium, and their order, may be quite different, or they may vanish.", "The magnetic order is undecided, since the lowest states are too close to rank with confidence.", "The gap depends on the order: in r²SCAN+U and on the same k-points, another state, with a net moment of 2.0 μB per formula unit, has a gap that is 0.11 eV narrower.", "The ground state's band edges weren't searched for again with spin–orbit coupling, so its gap with that may be too wide."]}, "run_times": {"this_property": ["Our DFT code, r²SCAN+U single point with Bader charges (32 atoms, 120 k-points, spin-polarised): 3.4 min on 16 vCPUs (Intel Xeon)."]}}